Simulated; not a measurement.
{"formula": "CsBi2Cl7", "space_group": "Cmmm", "property": "refractive index and optical absorption", "method": {"name": "r²SCAN+rVV10 by independent particles, moved to HSE06's gap, without excitons, local fields, phonons or spin–orbit coupling", "program": "dft", "known_error": "In our tests on 54 crystals with direct gaps over 1.2 eV, it missed the refractive index measured below the gap by 3% on average, while Abbe numbers were about a quarter too high, and absorption near the edge was often only half the measured."}, "notes": ["If p, d or f levels of Bi form a band edge, spin–orbit coupling mixes them, which can shrink the spread between polarisations.", "The onsets share the error of HSE06's gap. In our tests on 56 compounds of Tl, Pb or Bi, HSE06 without spin–orbit coupling missed the measured gap by 0.5 eV on average, and was usually too wide.", "Coordinates of k are in the reciprocal axes of the conventional cell.", "The remaining notes are on the crystal's structure and ground state.", "Without spin–orbit coupling, the gap in r²SCAN+rVV10 of a compound of Pb, Bi or Po can be far wider than the real one, as it is in PbTe and Bi₂Te₃.", "With spin–orbit coupling a gap in r²SCAN+rVV10 is usually too narrow, so it needn't be nearer the real one than the gap without."], "caution": "Some of these results are doubtful; see the notes after them.", "values": {"refractive_index_at_long_wavelengths": 2.09, "electronic_permittivity": 4.37, "refractive_index_at_589_nm": 2.23, "refractive_index_at_589_nm_by_polarisation": {"along a": 2.14, "along b": 2.2, "along c": 2.34}, "birefringence_at_long_wavelengths": 0.097, "birefringence_at_589_nm": 0.203, "abbe_number": 8.5, "onset_of_direct_absorption_at_1_per_μm_eV": 2.9, "onset_above_band_gap_eV": 0.3, "onset_of_direct_absorption_at_10_per_μm_eV": 3.0, "direct_absorption_at_589_nm_per_μm": 0, "efficiency_of_an_ideal_solar_cell_0.5_μm_thick_by_direct_absorption_percent": 5.1}, "structure": {"cell": {"a": 8.629, "b": 13.801, "c": 5.39}, "sites": [["Cs", "2a", 0, 0, 0], ["Bi", "4j", 0, 0.2996, 0.5], ["Cl", "2c", 0.5, 0, 0.5], ["Cl", "4i", 0, 0.2826, 0], ["Cl", "8q", 0.1878, 0.137, 0.5]], "relaxed_in": "r²SCAN+rVV10", "starting_structure": "a calculated one from the Alexandria database"}, "ground_state": {"method": "r²SCAN+rVV10", "program": "dft", "energy_above_hull_meV_per_atom": 47, "magnetic_order": "none"}, "notes_on_the_results": {"notes": ["Every transition is moved up by 0.44 eV, which makes the least direct gap 2.90 eV, as in HSE06. The band gap in HSE06 is 2.59 eV, and without phonons nothing is absorbed between the two.", "The transition across r²SCAN+rVV10's least direct gap, at the zone-boundary point k = (0.5, 0.5, 0.5), is allowed: its Kane energy 2|p|²/m is 2.62 eV, as a mean over polarisations (0.00 along a, 0.00 along b and 7.9 along c).", "Some polarisation reaches 1 per μm at 2.90 eV, and at 3.59 eV all of them do, a spread of 0.69 eV. By axis, it is first reached at 3.59 eV along a, 3.35 eV along b and 2.90 eV along c.", "Up to 10 eV, the mean ε₂, smoothed by 0.1 eV, has a peak of 7.0 at 5.7 eV.", "Sunlight (AM1.5G) offers 5.1 mA/cm² above the band gap of 2.59 eV, of which a film 500 nm thick on a mirror, with no reflection at its front, absorbs 2.4 by direct transitions. With only the radiative loss of a perfect absorber with that gap, a film's efficiency would be 5.1%. With so indirect a gap a real film also absorbs with a phonon's help, as silicon does, and could be far more efficient.", "Spin–orbit coupling, which is left out, narrows the least direct gap by 0.83 eV, and may move the onsets by as much. The absorption at 589 nm could then be much stronger. The Abbe number would be lower, with the edge so near to blue light. A solar cell's efficiency could be far from this one.", "The remaining notes are on the crystal's structure and ground state.", "The crystal lies 47 meV per atom above another structure of this formula, one built by analogy with a form of CsSm₂Cl₇, in space group Pnma."]}, "run_times": {"this_property": ["HSE06 single point with band energies (10 atoms, 45 k-points, bands at 5 k-points): 21 s on 16 vCPUs (AMD EPYC).", "r²SCAN+rVV10 single point with independent-particle optics (10 atoms, 48 k-points, 12-point k-mesh for the optics, 100 bands, k·p interpolation between the k-points): 42 s on 4 vCPUs (Intel Xeon).", "r²SCAN+rVV10 single point with independent-particle optics (10 atoms, 48 k-points, 1 k-point for the optics, 20 empty bands): 32 s on 4 vCPUs (Intel Xeon).", "Together these used 11 vCPU-minutes."]}}